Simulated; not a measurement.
{"material": "amorphous Si₇₇Zr₂₃ oxide", "family": "silicate glasses and oxynitrides", "design": {"base": "Si", "second": "Zr", "second_percent": 23, "third": null, "third_percent": 0, "fourth": null, "fourth_percent": 0, "nitrogen": 0}, "nominal_atomic_percent": {"O": 66.67, "Si": 25.67, "Zr": 7.67}, "method": "One cell of this glass, which learned potentials quenched from the melt and DFT then relaxed. One cell's values scatter about the glass's. Springs kept the hot anions from pairing. So fast a quench leaves more disorder than a real glass has, and the composition may really crystallise or unmix. VASP then calculated the cells in r²SCAN+rVV10 at one k-point, without spin. A cell counts as relaxed if no force is over 0.15 eV/Å. A learned potential proposes how the ions follow a strain or a field, and directions in which it slides are pinned. That can leave one cell's modulus a fifth too high. The moduli are Voigt's averages, an upper bound. Neighbours are counted within 1.32 times the cation's usual distance to its three nearest anions, and their means are over the cations. The mean bond length averages each kind of bond's median. The formation energy is from the elements' crystals and molecules, whose runs had their own cutoff and k-meshes, with no correction. The electrons' responses are plain r²SCAN's. The spectrum is of independent electrons on a finer mesh, with the empty bands raised by HSE06's shift. Tauc's line is fitted where α is 30,000 to 200,000 per cm, and no gap is given where it ends well below the cells' lowest transitions. The index is at 633 nm, from ε∞ in a finite field, with that spectrum's dispersion.", "check_against_measurements": {"summary": "Against measurements on dense films and bulk glasses of oxides and oxynitrides, this method's mean error, and its root-mean-square error in a change, were: density 1% low and 5% (45 cases); Young's modulus 18% low and 21% (29 cases); index 1% high and 3% (34 cases); dielectric constant κ 3% low and 37% (76 cases); Tauc gap 13% low and 23% (31 cases, and 1 with no value). Over amorphous materials of all sorts, they were 1% high and 2% for 50 bond lengths, and 1% high and 13% for 53 coordination numbers. No formation energy or thermal conductivity was compared.", "properties": {"density": {"bar": "met", "least_change_taken_as_resolved": "12%"}, "Young's modulus": {"bar": "missed, with an error in a change of 21% (23% among films), against a bar of 11% and 64% for predicting no change", "least_change_taken_as_resolved": "26%"}, "refractive index": {"bar": "missed, with an error in a change of 4.1% among films, against a bar of 3.5% and 19% for predicting no change", "least_change_taken_as_resolved": "7%"}, "dielectric constant κ": {"bar": "missed, with an error in a change of 37% (45% among films), against a bar of 15% and 90% for predicting no change", "least_change_taken_as_resolved": "57%"}, "Tauc gap": {"bar": "missed, with an error in a change of 23%, against a bar of 9% and 39% for predicting no change", "least_change_taken_as_resolved": "26%"}, "mean bond length": {"bar": "missed, with an error in a change of 2.7% among films, against a bar of 2% and 22% for predicting no change", "least_change_taken_as_resolved": "4%"}, "mean coordination number": {"bar": "missed, with an error in a change of 13% (15% among films), against a bar of 10% and 69% for predicting no change", "least_change_taken_as_resolved": "17%"}}}, "atoms_in_the_cell": {"O": 68, "Si": 26, "Zr": 8}, "density_g_per_cm3": 2.824, "youngs_modulus_gpa": 69.032, "mean_coordination": 4.324, "mean_bond_length_angstrom": 1.743, "formation_energy_ev_per_atom": -3.111, "static_dielectric_constant": 6.127, "refractive_index": 1.6, "tauc_gap_ev": 6.11, "bulk_modulus_gpa": 41.028, "shear_modulus_gpa": 28.302, "electronic_dielectric_constant": 2.518, "hse06_gap_between_levels_at_gamma_ev": 5.91, "failures": [], "structure_from_the_learned_potential": {"cubic_cell_side_angstrom": 11.474, "positions_angstrom": {"O": [[1.665, 0.146, 8.213], [4.92, 5.307, 11.4], [1.56, 3.102, 7.364], [5.068, 2.678, 0.356], [6.423, 7.429, 10.501], [8.084, 4.637, 3.93], [8.664, 11.4, 2.223], [1.472, 6.062, 11.323], [4.433, 7.652, 0.717], [1.008, 7.691, 4.581], [3.316, 1.168, 2.112], [10.739, 7.644, 6.725], [1.6, 10.996, 10.748], [11.135, 10.67, 1.321], [8.365, 2.284, 9.193], [10.325, 4.049, 10.938], [5.865, 9.056, 8.44], [6.908, 3.959, 7.736], [10.114, 9.362, 3.154], [8.806, 4.972, 9.066], [1.385, 10.303, 3.714], [10.794, 6.478, 9.898], [0.489, 4.166, 1.494], [6.942, 0.133, 9.738], [3.744, 3.381, 3.481], [10.447, 4.86, 5.338], [11.005, 1.573, 7.764], [3.414, 9.865, 8.855], [4.768, 8.998, 3.055], [11.196, 4.194, 8.488], [1.857, 4.629, 4.634], [7.617, 2.259, 2.78], [4.063, 6.044, 4.046], [1.443, 6.298, 6.894], [0.517, 0.032, 5.866], [10.825, 1.91, 0.984], [6.144, 0.328, 1.614], [8.337, 8.375, 8.773], [7.563, 8.871, 3.208], [2.601, 5.395, 2.144], [4.543, 1.163, 4.517], [3.607, 10.4, 5.443], [9.379, 3.985, 1.847], [9.287, 6.998, 4.133], [2.518, 8.567, 2.283], [1.881, 1.485, 4.195], [6.759, 4.411, 1.579], [4.063, 10.229, 0.725], [3.839, 7.559, 6.133], [6.849, 3.978, 10.432], [6.531, 6.572, 8.06], [9.642, 0.23, 10.236], [6.11, 10.44, 4.754], [8.176, 5.818, 6.216], [5.543, 5.368, 6.041], [8.801, 9.266, 5.498], [1.725, 8.876, 6.618], [10.711, 10.443, 7.866], [0.748, 2.135, 9.981], [4.042, 7.008, 9.559], [6.038, 7.684, 4.853], [0.333, 8.422, 0.048], [1.44, 7.816, 9.23], [0.27, 6.741, 2.087], [5.352, 0.241, 6.923], [3.918, 0.519, 9.905], [7.978, 1.574, 0.249], [10.867, 0.492, 3.62]], "Si": [[1.197, 5.604, 1.395], [8.232, 1.019, 10.211], [6.825, 7.853, 8.984], [4.939, 6.83, 10.897], [3.974, 8.906, 1.58], [7.935, 3.835, 2.534], [8.929, 8.565, 4.046], [0.242, 0.152, 7.424], [0.775, 7.624, 6.191], [0.658, 7.215, 10.492], [0.848, 0.245, 4.325], [0.471, 2.698, 8.505], [10.61, 3.5, 0.954], [10.305, 4.97, 9.634], [4.885, 6.629, 5.304], [2.55, 11.131, 9.48], [3.37, 1.809, 3.586], [6.838, 5.404, 7.01], [7.576, 1.028, 1.73], [5.88, 4.053, 0.242], [9.055, 5.543, 4.876], [10.152, 10.979, 2.568], [7.719, 3.762, 9.128], [3.057, 4.841, 3.581], [4.911, 11.344, 5.407], [6.143, 9.037, 3.956]], "Zr": [[0.499, 8.684, 1.995], [3.059, 7.975, 8.141], [2.678, 8.915, 4.576], [0.758, 4.555, 6.222], [9.514, 9.005, 7.331], [4.488, 0.772, 0.621], [11.381, 0.595, 11.102], [5.38, 10.945, 8.711]]}}, "structure_relaxed_by_dft": {"cubic_cell_side_angstrom": 11.443, "positions_angstrom": {"O": [[1.666, 0.141, 8.2], [4.885, 5.271, 11.356], [1.583, 3.089, 7.345], [5.074, 2.656, 0.379], [6.397, 7.397, 10.482], [8.052, 4.644, 3.933], [8.635, 11.378, 2.245], [1.461, 6.053, 11.268], [4.415, 7.607, 0.73], [1.014, 7.679, 4.528], [3.278, 1.16, 2.098], [10.703, 7.614, 6.672], [1.606, 10.94, 10.743], [11.104, 10.638, 1.333], [8.342, 2.256, 9.174], [10.274, 4.036, 10.914], [5.875, 9.034, 8.403], [6.879, 3.924, 7.701], [10.094, 9.361, 3.185], [8.777, 4.945, 9.019], [1.406, 10.303, 3.7], [10.74, 6.467, 9.864], [0.512, 4.129, 1.465], [6.901, 0.119, 9.751], [3.754, 3.39, 3.449], [10.427, 4.85, 5.322], [10.976, 1.572, 7.735], [3.415, 9.83, 8.835], [4.741, 8.982, 3.05], [11.184, 4.184, 8.476], [1.868, 4.65, 4.599], [7.574, 2.265, 2.794], [4.069, 6.059, 4.006], [1.451, 6.291, 6.859], [0.523, 0.019, 5.856], [10.775, 1.882, 0.988], [6.109, 0.305, 1.647], [8.334, 8.307, 8.78], [7.546, 8.844, 3.176], [2.614, 5.392, 2.101], [4.542, 1.177, 4.489], [3.618, 10.378, 5.449], [9.365, 3.966, 1.87], [9.274, 6.991, 4.124], [2.496, 8.548, 2.265], [1.883, 1.518, 4.206], [6.75, 4.421, 1.57], [4.054, 10.186, 0.698], [3.836, 7.53, 6.127], [6.831, 3.961, 10.398], [6.491, 6.533, 8.046], [9.6, 0.198, 10.222], [6.112, 10.439, 4.719], [8.163, 5.821, 6.217], [5.536, 5.345, 5.998], [8.751, 9.245, 5.501], [1.717, 8.864, 6.574], [10.695, 10.394, 7.869], [0.739, 2.11, 9.962], [4.015, 6.992, 9.532], [6.034, 7.687, 4.85], [0.299, 8.406, 0.055], [1.408, 7.821, 9.191], [0.258, 6.698, 2.071], [5.37, 0.271, 6.902], [3.905, 0.529, 9.878], [7.938, 1.573, 0.27], [10.849, 0.525, 3.617]], "Si": [[1.199, 5.579, 1.367], [8.198, 1.004, 10.207], [6.807, 7.815, 8.965], [4.912, 6.797, 10.869], [3.954, 8.872, 1.57], [7.911, 3.835, 2.54], [8.9, 8.554, 4.044], [0.242, 0.142, 7.412], [0.771, 7.608, 6.138], [0.631, 7.212, 10.456], [0.858, 0.267, 4.323], [0.485, 2.685, 8.486], [10.582, 3.477, 0.955], [10.268, 4.954, 9.607], [4.883, 6.621, 5.281], [2.547, 11.09, 9.468], [3.366, 1.821, 3.566], [6.817, 5.376, 6.987], [7.535, 1.024, 1.752], [5.869, 4.04, 0.243], [9.034, 5.543, 4.873], [10.126, 10.972, 2.579], [7.694, 3.733, 9.092], [3.07, 4.852, 3.543], [4.915, 11.334, 5.389], [6.132, 9.029, 3.935]], "Zr": [[0.474, 8.647, 2.005], [3.034, 7.94, 8.107], [2.687, 8.917, 4.544], [0.776, 4.533, 6.189], [9.485, 8.965, 7.326], [4.473, 0.76, 0.617], [11.345, 0.566, 11.079], [5.362, 10.918, 8.681]]}}, "run_times": ["melt and quench on the learned potential PET-MAD-S 1.6 (with VASP's single points, to correct its pressure), 6 runs (99 to 102 atoms): 2,822 to 5,950 s each on 4 vCPUs (AMD EPYC, Intel Xeon).", "r²SCAN+rVV10 relaxation in VASP, 6 runs (99 to 102 atoms): 249 to 680 s each on 16 vCPUs (AMD EPYC, Intel Xeon).", "r²SCAN response to a field in VASP, 4 runs (99 to 102 atoms): 1,179 to 1,832 s each on 16 vCPUs (AMD EPYC, Intel Xeon).", "r²SCAN+rVV10 force constants in VASP, 4 runs (99 to 102 atoms): 522 to 751 s each on 16 vCPUs (AMD EPYC).", "r²SCAN+rVV10 elastic constants in VASP, 6 runs (99 to 102 atoms): 928 to 1,201 s each on 16 vCPUs (AMD EPYC).", "HSE06 levels in VASP, 4 runs (99 to 102 atoms): 134 to 236 s each on 16 vCPUs (AMD EPYC, Intel Xeon).", "r²SCAN optical spectrum in VASP, 4 runs (99 to 102 atoms): 450 to 854 s each on 16 vCPUs (AMD EPYC, Intel Xeon).", "r²SCAN response to a field in VASP (again, by damped steps, as the Born charges had missed their sum rule), 2 runs (102 atoms): 1,486 to 1,832 s each on 16 vCPUs (AMD EPYC, Intel Xeon)."]}